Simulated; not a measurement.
{"film": "amorphous InGaZnO₄ (cooled at 3 K/ps)", "defect": "one added F", "series": "Added F atoms in amorphous InGaZnO₄ (cooled at 3 K/ps), from site to site", "method": "Plane-wave PAW DFT in our DFT code, at the one k-point (¼, ¼, ¼) and at the film's own fixed lattice. r²SCAN found the structures, with the middle of a smooth cutoff at 330 eV in the searches and then at 540 eV. HSE06, DD-PBE0 and HISS are single points at those structures, at 510 eV. DD-PBE0 has 1/ε∞ = 0.275 of exact exchange, by the film's calculated ε∞, and HISS is a double range-separated hybrid. An even number of electrons was relaxed without spin, and then tested for a lower magnetic state in r²SCAN, but not in the hybrids. \"HSE06, relaxed\" is no single point, but has each structure converged again in HSE06. At each charge DFT relaxed starting structures about the site. Where a first round of those gave a form of the wanted sort, with an even number of electrons, a learned potential proposed more. The lowest form of that sort was taken, which needn't be the lowest in the cell. Where hops were searched, it then settled, step by step, into any lower minimum that it reaches with its charge kept, either over less than 0.2 eV or, if that minimum is no hop away, by a way no higher than its lowest hop. The film wasn't annealed about it. Only the ion F⁻ was searched, between the film's atoms or in the place of an O that it pushes out. The first starts lay within about 3.5 Å of the chosen O, and were followed wherever they relaxed to. A formation energy has the Fermi level at the same method's conduction edge, counts F from ½F₂ at rest, and has Kumagai and Oba's correction for a charge's images. The edges are from a 2×2×2 mesh through Γ. Electrons that spread over more than a quarter of the atoms are the band's, and give no value. Atoms' charges and spins, lengths and harmonic wavenumbers are r²SCAN's, the last with all but the defect's own atoms held. A free energy adds the ideal gases, those atoms' modes and an O₂'s spin states, less the chosen O's three modes for each O of the film that those atoms include or replace, and no other change in the film's vibrations or edges. To see whether the glass itself had relaxed, each of r²SCAN's forms was undone and relaxed, which can miss a gain. A form one hop away wasn't, and may include one. It's the end of a hop that was recorded, and others may end lower. In, Ga and Zn count as bonded to O, F or N within 2.65, 2.35 and 2.5 Å, and to Cl within 0.35 more. Two anions are bonded within 2.1 Å, or 2.3 with Cl. A metal's count of O leaves out an added O₂. Its bond to O is broken or made if it passes that length by 0.15 Å on both sides. Coordinates are in Å from the middle of the defect's anions, or from the O that has most of a lone hole, as are a form's distances to the chosen site and to other forms. The film's change leaves out any atom that is added or taken out, with its bonds.", "film's_making": "The film is modelled by 8 cubic, periodic and stoichiometric cells of 168 atoms, with no surface and no hydrogen of their own. A learned potential cooled each from a melt, at 3 K/ps from 1,900 to 700 K, at no pressure. r²SCAN relaxed the cells to zero pressure, though a cube keeps a shear stress of about 1 GPa, and aged them: it put a vacancy (neutral, and +2) or a proton at each O, or a hydride beside each metal atom, relaxed, undid that and relaxed again, and kept any form that was over 0.04 eV lower with no O–O or metal–metal bond. A wider search can still find lower ones. A sputtered or ALD film isn't made so, and its structure may differ.", "known_errors": "At 30 sites of ten such defects in three compositions, r²SCAN's search was repeated with up to twice the starts and other random shakes. Of their 55 forms, 51 kept their energy within 0.05 eV. The other four differed by 0.3 to 0.5 eV (20 to 35% of r²SCAN's mean gap), two each way, so a search can miss a lower form. In cells four times as large, relaxed again in r²SCAN at the lower cutoff and with no new search, 55 formation energies moved by 0.13 eV, and 39 levels by 0.12 (root mean squares; both about 9% of that gap). Those of charged added O, of two holes and of two trapped electrons moved by up to 0.5. At the same structures, 16 r²SCAN levels differed in VASP by 0.04 eV, and 47 formation energies by 0.08 (root mean squares; 3 and 6% of that gap).", "lab_check": "No energy or level of this defect in an amorphous film was compared with a measurement, so those and their trends with composition are unchecked. In crystals, the enthalpies of making ZnF₂ and GaF₃ from their metals' oxides and F₂, with O₂ given off, were compared with measured ones, at 298 K and with r²SCAN's harmonic modes. HSE06's were 2.5% off (0.05 eV for each F; a root mean square), within our bar of 0.2 eV, r²SCAN's and DD-PBE0's 3%, and HISS's 6%. HSE06's gap of amorphous InGaZnO₄ is 21% under measured ones, and DD-PBE0's and HISS's are 8 to 9% over.", "cell": {"atoms": "In24 Ga24 Zn24 O96", "side_Å": 12.86, "film's_density_g/cm³": 5.88}, "site": "cell 1, site 100, an O that was chosen at random, apart from its cell's others", "cell's_gap_eV": {"r²SCAN": 1.43, "HSE06": 2.54, "DD-PBE0": 3.48, "HISS": 3.46, "HSE06, relaxed": 2.58}, "calculated_static_permittivity_in_the_correction": 12.8, "charges": [{"charge": "−1", "starting_structures": "45", "it_is": "a fluoride ion", "its_anions": [{"atom": "F", "its_metals_(and_how_many_O_each_has)": "Ga at 2.00 Å (5 O), Ga at 2.05 Å (4 O)", "Bader_charge_e": -0.81}], "from_the_chosen_site_Å": 2.36, "film's_change": {"furthest_move": "O by 0.59 Å", "move_over_0.5_Å": "1 O"}, "atoms_within_3.5_Å_xyz": "F 0.00 0.00 0.00; Ga -1.33 -0.59 -1.37; Ga 1.61 -0.31 -1.23; Ga -0.76 0.49 2.29; O 0.22 0.03 -2.47; O 2.45 0.84 -0.08; O -0.58 -1.33 2.18; O -2.53 -0.80 0.15; O -0.61 -2.50 -0.74; Ga -1.49 -2.18 0.88; O -0.12 2.87 -0.47; O -2.21 1.06 -1.82; O 0.73 1.52 2.55; O -2.02 1.66 1.65; O 2.15 -2.05 -1.17; In 1.47 2.72 0.95; In -0.53 2.25 -2.38", "its_own_atoms'_wavenumbers_cm⁻¹": [358, 351, 210], "formation_energy_eV": {"r²SCAN": -2.9, "HSE06": -2.85, "DD-PBE0": -3.29, "HISS": -3.46, "HSE06, relaxed": -2.88}, "of_which_the_images'_correction_in_r²SCAN_eV": 0.1, "to_add_for_a_free_energy_eV": {"against": "1 bar of F₂", "100 °C": 0.33, "250 °C": 0.46}}], "note_on_the_runs": "A run of rough relaxations has up to four, with the time of all and the steps of the longest.", "run_times": ["rough r²SCAN relaxations of a search, in our DFT code, 13 runs (168 to 169 atoms): 82 to 2,376 s each on 4 vCPUs (AMD EPYC, Intel Xeon).", "relaxations with a learned potential, and not DFT (169 atoms): 7 s on one shared H100.", "r²SCAN relaxation and single point, in our DFT code, 2 runs (168 to 169 atoms): 240 to 478 s each on 8 vCPUs (AMD EPYC, Intel Xeon).", "single points in HSE06, DD-PBE0, HISS, with the search for lower states, in our DFT code (169 atoms): 43 s on one H100.", "HSE06 relaxation and single point, in our DFT code (169 atoms): 28 s on one H100.", "r²SCAN force constants by finite differences, in our DFT code, 2 runs (168 to 169 atoms): 165 to 171 s each on 8 vCPUs (AMD EPYC).", "the molecule F₂ in each method, with its modes, in our DFT code (2 atoms): 213 s on 8 vCPUs (Intel Xeon).", "rough r²SCAN relaxations of a search, in our DFT code (168 atoms): 59 s on 8 vCPUs (AMD EPYC).", "single points in HSE06, DD-PBE0, HISS, with the search for lower states, in our DFT code (168 atoms): 66 s on one H200.", "HSE06 relaxation and single point, in our DFT code (168 atoms): 23 s on one H200.", "single points in r²SCAN, HSE06, DD-PBE0, HISS, with the search for lower states, in our DFT code (168 atoms): 127 s on one H200.", "single points in HSE06, with the search for lower states, in our DFT code (168 atoms): 34 s on one H200."]}